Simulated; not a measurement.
{"fragment": "ring-C6", "formula": "C6", "abbreviations": {"ring-C6": "a ring of bare carbon atoms, C6"}, "face": "Ir(211)", "about": "Part of a survey of atoms and small clusters of C, B, Si and P, some with N or O, which a precursor or co-reactant might leave in the thermal atomic layer deposition of Ir on itself. The slab was cut from the crystal at rev-vdW-DF2's lattice (a = 3.859 Å), and is 8.5 Å thick, with its lowest 50% of atoms held. It has (111) terraces three atoms wide, between (100) steps. In rev-vdW-DF2's tests of this slab with Cl, CO and an adatom, a finer k-mesh than the energies' moved an energy of adsorption by up to 0.008 eV (0.4%), a wider cell (where the site was the same) by 0.009 eV (0.5%), and more held layers by 0.02 eV (1.2%), where the percentages are of those energies' mean size.", "method": "Plane-wave PAW DFT. rev-vdW-DF2 made the structures and vibrations, from starts that learned potentials proposed, and r²SCAN+rVV10, optB88-vdW and RPBE are single points on those structures. optB88-vdW is close kin to rev-vdW-DF2, so their agreement shows little, and RPBE has no dispersion, so it binds large fragments too weakly. A star marks what is adsorbed. Each fragment is alone in its cell on a clean face, where a film that grows is crowded and rough. Energies are electronic, with no zero-point energy unless they say so. The slab is Ir72, with its lowest 36 atoms held, in a cell of 1.09 nm² by 22.5 Å, with a dipole correction. Its k-mesh is 2×2 shifted for structures and 3×3 shifted for energies, which are extrapolated from a Gaussian smearing of 0.2 eV. Each energy had a search for lower electronic states. rev-vdW-DF2's also tested for a magnet, and the other methods have spin only where it found one. Free molecules and solids were relaxed in rev-vdW-DF2 too, in cells and meshes of their own, and each method has one cutoff for them and the slab. Atoms count as bonded within 1.22 times the sum of their covalent radii plus 0.1 Å, and hollows of different stacking aren't told apart. Wavenumbers are with the slab held still, so by the reduced mass the stretch of a bond to one of its atoms is too low, by up to about half where that atom is much the lighter.", "search": "The learned potential PET-MAD relaxed 112 starts, which were made by docking it at random sites. It then tried 96 changes to the lowest. Another learned potential relaxed 144 more starts. DFT relaxed 2 of the proposed structures.", "known_errors": ["Against 9 binding energies of H, O and small molecules on Ru, Rh and Ir, derived from measurements, the mean absolute error was 0.33 eV (29% of the mean size) in rev-vdW-DF2, 0.49 (43%) in r²SCAN+rVV10, 0.33 (29%) in optB88-vdW and 0.29 (25%) in RPBE. In rev-vdW-DF2, all of them were too strong. RPBE's error is mostly that of NH₃ and two alkanes, which it binds too weakly or not at all. In rev-vdW-DF2, 7 differences between them of over 0.2 eV (0.61 on average) were 25% off, and 100% had the right sign. So rev-vdW-DF2 missed our pass mark (0.2 eV and 25%, with differences under 50% off and 85% right in sign). Trends between faces are barely tested. No measured case had a halogen, a precursor or a large ligand, or was on Mo or a compound.", "No measured case had B, Si, P, a bare cluster or a C–C scission, and the error in an energy of formation grows with each atom.", "A random 75 early fragments were searched again, about three times as hard and from another seed. In rev-vdW-DF2 that found a state over 0.1 eV lower (3% of a mean formation energy) in 6 of them, by at most 0.8 eV. The larger ones among them had had about 50 to 65 starts on PET-MAD, where later ones have 112."], "formation_energy_eV": {"reaction": "6 CH4(g) → ring-C6* + 12 H2(g)", "rev-vdW-DF2": 10.55, "r²SCAN+rVV10": 11.42, "optB88-vdW": 10.81, "RPBE": 12.63, "range": "2.08 eV, 18% of their mean size (0.87 eV without RPBE)", "signs": "agree"}, "formation_energy_per_atom_eV": {"rev-vdW-DF2": 1.76, "r²SCAN+rVV10": 1.9, "optB88-vdW": 1.8, "RPBE": 2.11}, "in_rev-vdW-DF2": {"bonded": "C to 2 Ir (×4); C to 1 Ir (×2)", "bonds_to_the_slab_Å": {"C1–Ir(s)": [2.1, 2.2], "C2–Ir(s)": [1.99, 2.27], "C3–Ir(s)": [2.04], "C4–Ir(s)": [2.08, 2.36], "C5–Ir(s)": [1.94], "C6–Ir(s)": [2.18, 2.35]}, "own_bonds_Å": {"C1–C2": 1.45, "C2–C3": 1.42, "C3–C4": 1.41, "C4–C5": 1.44, "C1–C6": 1.5, "C5–C6": 1.44}, "bader_charge_e": -1.02, "bader_charges_e": {"C1": -0.19, "C2": -0.2, "C3": -0.11, "C4": -0.17, "C5": -0.2, "C6": -0.14}, "work_function_eV": {"clean": 5.53, "with_it": 5.52}, "d_band_centre_of_the_bonded_atoms_when_clean_eV": -2.1, "largest_move_of_a_slab_atom_Å": 0.34, "wavenumbers_cm-1": "167 276 309 368 396 414 475 549 589 625 700 823 871 929 1002 1110 1138 1266", "poses_and_their_eV_above_it_on_the_structures_mesh": [["C to 2 Ir (×4); C to 1 Ir (×2)", 0.0], ["C to 2 Ir (×6)", 0.17]], "structure_Å": "C1 0.00 0.00 0.58; C2 1.29 -0.66 0.54; C3 1.47 -2.06 0.67; C4 0.48 -2.82 1.32; C5 -0.73 -2.08 1.59; C6 -1.16 -0.82 1.04; Ir(s) 0.19 -0.85 -1.44; Ir(s) 0.42 1.71 -0.57; Ir(s) 2.74 0.02 -0.65; Ir(s) 2.34 -2.66 -1.08; Ir(s) 0.77 -4.50 0.13; Ir(s) -1.48 -2.91 0.01; Ir(s) -3.15 -0.81 0.14"}, "run_times": ["a search for a fragment's poses with the learned potential PET-MAD (78 atoms): 351 s on 16 vCPUs (AMD EPYC).", "relaxations with a learned potential, and not DFT (78 atoms): 8 s on one shared H100.", "rev-vdW-DF2 relaxation of a slab, 3 runs (72 to 78 atoms): 37 to 67 s each on 16 vCPUs (AMD EPYC).", "rev-vdW-DF2 single point on a slab, with a search for lower electronic states, 3 runs (72 to 78 atoms): 26 to 401 s each on 16 vCPUs (AMD EPYC).", "r²SCAN+rVV10 single point on a slab, with a search for lower electronic states, 2 runs (72 to 78 atoms): 136 to 165 s each on 16 vCPUs (AMD EPYC).", "optB88-vdW single point on a slab, with a search for lower electronic states, 2 runs (72 to 78 atoms): 40 to 76 s each on 16 vCPUs (AMD EPYC).", "RPBE single point on a slab, with a search for lower electronic states, 2 runs (72 to 78 atoms): 39 to 47 s each on 16 vCPUs (AMD EPYC).", "rev-vdW-DF2 force constants of an adsorbate by finite differences in the DFT code (78 atoms): 517 s on 16 vCPUs (AMD EPYC)."]}